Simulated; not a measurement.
{"formula": "CsOH", "space_group": "Cmcm", "property": "relaxed structure and ground state", "method": {"name": "BLYP", "program": "dft", "in_general": "The crystal is relaxed with density functional theory in a plane-wave PAW code, using BLYP, a GGA functional, with spin. DFT starts from a learned potential's guess (PET-MAD or PET-OMat) where that lies near the starting structure, and from the starting structure too where the guess goes far. A few collinear magnetic orders are tried wherever a moment survives, and the relaxation keeps the starting symmetry unless such an order lowers it. All this is at 0 K, for perfectly ordered crystals, without zero-point energy, spin–orbit coupling, a Hubbard U or long-range dispersion forces.", "caveats": ["At room temperature it is in Cmcm, with each H in one of two places at random. This is an ordered model of it."]}, "structure": {"cell": {"a": 4.6, "b": 23.468, "c": 4.6}, "sites": [["Cs", "4c", 0, 0.1914, 0.25], ["O", "4c", 0, 0.3159, 0.25], ["H", "4c", 0, 0.3572, 0.25]], "relaxed_in": "BLYP", "starting_structure": "a calculated one from the Materials Project", "before_relaxation": {"space_group": "Cmc2_1", "cell": {"a": 4.322, "b": 11.383, "c": 4.504}, "sites": [["Cs", "4a", 0, 0.1384, 0], ["O", "4a", 0, 0.4083, 0.0287], ["H", "4a", 0, 0.467, 0.8709]]}}, "values": {"volume_Å3_per_atom": 41.39, "density_g_per_cm3": 2.01, "formation_energy_eV_per_atom": -1.299, "band_gap_eV": 2.48, "least_direct_gap_eV": 2.52, "magnetic_order": "none"}, "notes_on_the_results": {"notes": ["Relaxed CsOH: space group Cmcm, 6 atoms in the primitive cell, 41.39 Å³ per atom, 2.01 g/cm³", "The crystal began in space group Cmc2_1 with 6 atoms in the primitive cell, and ended within 0.03 Å of this higher symmetry.", "Neighbours: Cs has 5 O (1 at 2.92 and 4 at 3.26 Å) [CsO₅ square pyramid]. O has 1 H at 0.97 Å and 5 Cs (1 at 2.92 and 4 at 3.26 Å). H has 1 O at 0.97 Å.", "The strongest bonds, judged by their lengths, form layers, and the shortest contact between those is H–H at 7.08 Å.", "DFT ends in this structure from a learned potential's guess, which lay near the starting structure.", "Formation energy: −1.299 eV per atom, from bcc Cs (space group Im-3m), O₂ molecules and H₂ molecules.", "Magnetism: no moments survive from a start with parallel spins.", "Band gap (BLYP): 2.48 eV, indirect, from the zone-boundary point k = (0.5, 0.5, 0.5) to Γ. The least direct gap is 2.52 eV, at Γ. Here k is in the reciprocal axes of the conventional cell."]}, "run_times": {"this_calculation": ["BLYP single point (6 atoms, 96 k-points, spin-polarised): 7 s on 4 vCPUs (Intel Xeon).", "BLYP relaxation, 4 runs (6 atoms): from 8 s (40 k-points, 2 steps) to 41 s (96 k-points, 30 steps) on 4 vCPUs (Intel Xeon), summing to 85 s.", "BLYP single point with band energies, 2 runs (6 atoms, 40 k-points): 6 s (bands at 33 k-points) and 9 s (bands at 84 k-points) on 4 vCPUs (Intel Xeon).", "Together these used 7.1 vCPU-minutes."]}}